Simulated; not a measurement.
{"formula": "YPtSb", "space_group": "F-43m", "property": "effective masses", "method": {"name": "r²SCAN without spin–orbit coupling or phonons, as the bare bands' conductivity masses, averaged over each edge's carriers at 300 K", "program": "The DFT code and BoltzTraP2 26.3.1", "known_error": "In our tests against HSE06 with spin–orbit coupling, r²SCAN's mean masses were 8% off for the electrons of 12 semiconductors and 13% off for the holes of nine, which were mostly too light."}, "notes": ["The distance to the next band is the least at one k-point, among the states within 0.1 eV of the edge.", "A density-of-states mass gives the effective density of states at 300 K, and can lie under the conductivity mass where a band isn't parabolic.", "Spin–orbit coupling on its heavy atoms can change the masses markedly.", "Spin–orbit coupling splits a degenerate valence top, and in our tests on nine cubic crystals made the holes' density-of-states mass 1.8 times lighter.", "The remaining notes are on the crystal's structure and ground state.", "The ground state's two gaps alone don't show whether spin–orbit coupling has inverted the bands.", "With spin–orbit coupling a gap in r²SCAN is usually too narrow, unless the bands are inverted, so it needn't be nearer the real one than the gap without."], "caution": "The crystal's structure or ground state is in some doubt; see the notes after the results.", "structure": {"cell": {"a": 6.585}, "sites": [["Y", "4a", 0, 0, 0], ["Pt", "4c", 0.25, 0.25, 0.25], ["Sb", "4b", 0.5, 0.5, 0.5]], "relaxed_in": "r²SCAN", "starting_structure": "a measured one from the Crystallography Open Database"}, "values": {"electron_mass_mₑ": 0.078, "electron_density_of_states_mass_mₑ": 0.064, "effective_density_of_conduction_states_at_300_K_per_cm3": 4.1e+17, "conduction_bottom_at": "Γ", "distance_to_the_next_conduction_band_eV": 1.09, "hole_mass_mₑ": 0.24, "hole_density_of_states_mass_mₑ": 0.78, "effective_density_of_valence_states_at_300_K_per_cm3": 1.7e+19, "valence_top_at": "Γ", "distance_to_the_next_valence_band_eV": 0.0}, "ground_state": {"method": "r²SCAN", "program": "dft", "energy_above_hull_meV_per_atom": 0, "magnetic_order": "none"}, "notes_on_the_results": {"notes": ["Three bands meet at the valence top.", "The remaining notes are on the crystal's structure and ground state.", "Without spin–orbit coupling, a narrow gap in r²SCAN of a compound of Sb, Te, Hg or Tl can be too wide as well as too narrow."]}, "run_times": {"this_property": ["r²SCAN single point with band energies, 6 runs (3 atoms, 7×7×7 k-mesh): from 2 s (bands at 35 k-points) to 12 s (bands at 320 k-points) on 4 vCPUs, summing to 46 s.", "BoltzTraP2, band interpolation and Boltzmann transport (3 atoms, 4 bands, 370 irreducible k-points): 18 s on 4 vCPUs (Intel Xeon).", "Together these used 4.3 vCPU-minutes."]}}